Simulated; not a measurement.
{"formula": "C16H16N4O", "space_group": "P-1", "property": "effective masses", "method": {"name": "r²SCAN+rVV10 without spin–orbit coupling or phonons, as the bare bands' conductivity masses, averaged over each edge's carriers at 300 K", "program": "The DFT code and BoltzTraP2 26.3.1"}, "notes": ["A carrier's mass is the harmonic mean over directions.", "The distance to the next band is the least at one k-point, among the states within 0.1 eV of the edge.", "A density-of-states mass gives the effective density of states at 300 K, and can lie under the conductivity mass where a band isn't parabolic.", "Values are capped at 50 mₑ. A heavier mass is only rough, and the interpolation's noise can make it far too light.", "Coordinates of k are in the reciprocal axes of the conventional cell.", "The remaining notes are on the crystal's structure and ground state.", "In a crystal of molecules, the gap in r²SCAN+rVV10 was typically 35 to 45% narrower than by G₀W₀ in our tests."], "structure": {"cell": {"a": 7.341, "b": 7.047, "c": 13.441, "alpha": 80.68, "beta": 81.97, "gamma": 86.29}, "sites": [["C", "2i", 0.0515, 0.2287, 0.0128], ["C", "2i", 0.0758, 0.2927, 0.6673], ["C", "2i", 0.1223, 0.7193, 0.0156], ["C", "2i", 0.14, 0.3823, 0.7399], ["C", "2i", 0.1327, 0.3544, 0.5649], ["C", "2i", 0.1814, 0.2556, 0.9216], ["C", "2i", 0.1994, 0.0938, 0.3258], ["C", "2i", 0.239, 0.0901, 0.1315], ["C", "2i", 0.2444, 0.5695, 0.1771], ["C", "2i", 0.2658, 0.5274, 0.7108], ["C", "2i", 0.2562, 0.5009, 0.535], ["C", "2i", 0.2858, 0.0471, 0.2329], ["C", "2i", 0.3085, 0.0098, 0.401], ["C", "2i", 0.3019, 0.7196, 0.9502], ["C", "2i", 0.3242, 0.5855, 0.6081], ["C", "2i", 0.4587, 0.9153, 0.3527], ["H", "2i", -0.0173, 0.1758, 0.691], ["H", "2i", 0.0713, 0.1774, 0.3358], ["H", "2i", 0.0795, 0.2878, 0.5084], ["H", "2i", 0.2111, 0.4198, 0.2032], ["H", "2i", 0.2548, 0.6412, 0.2419], ["H", "2i", 0.2823, 0.0157, 0.4815], ["H", "2i", 0.3142, 0.5953, 0.7682], ["H", "2i", 0.2853, 0.8027, 0.8761], ["H", "2i", 0.299, 0.5502, 0.455], ["H", "2i", 0.3436, 0.0499, 0.0714], ["H", "2i", 0.3505, 0.5726, 0.9403], ["H", "2i", 0.3763, 0.5777, 0.1287], ["H", "2i", 0.4213, 0.6993, 0.5857], ["H", "2i", 0.4074, 0.7824, 0.9829], ["H", "2i", 0.4271, 0.1674, 0.6171], ["H", "2i", 0.4694, 0.1225, 0.8021], ["O", "2i", 0.3529, 0.2281, 0.9066], ["N", "2i", 0.0772, 0.3271, 0.8442], ["N", "2i", 0.0831, 0.1741, 0.1121], ["N", "2i", 0.1075, 0.6669, 0.1171], ["N", "2i", 0.4444, 0.9402, 0.2519]], "relaxed_in": "r²SCAN+rVV10", "starting_structure": "a measured one from the Crystallography Open Database"}, "values": {"electron_mass_mₑ": 7.6, "electron_masses_by_direction_mₑ": {"at 16° from [110]": 5.7, "at 24° from [1−10]": 6.2, "at 6° from [10−1]": 16}, "electron_density_of_states_mass_mₑ": 4.7, "effective_density_of_conduction_states_at_300_K_per_cm3": 2.6e+20, "conduction_bottom_at": "zone-boundary point k = (0, 0.5, 0.5)", "distance_to_the_next_conduction_band_eV": 0.08, "hole_mass_mₑ": 9.1, "hole_masses_by_direction_mₑ": {"along b": 3.2, "at 9° from [101]": "over 50", "at 24° from the normal to the bc plane": "over 50"}, "hole_density_of_states_mass_mₑ": 9.1, "effective_density_of_valence_states_at_300_K_per_cm3": 6.9e+20, "valence_top_at": "Γ", "distance_to_the_next_valence_band_eV": 0.21}, "ground_state": {"method": "r²SCAN+rVV10", "program": "dft", "energy_above_hull_meV_per_atom": 218, "magnetic_order": "none"}, "notes_on_the_results": {"notes": ["Holes, whose edge lies at Γ: 3.19 mₑ along b, 75 at 9° from [101] and 680 at 24° from the normal to the bc plane, with a harmonic mean of 9.13. Their density-of-states mass, with all bands and valleys, is 9.10 mₑ. At the edge's own wavevector, the next band lies 0.40 eV lower. Among the states within 0.1 eV of the edge, that vertical distance falls to about 0.21 eV."], "on_the_method": {"known_error": "We have no test on crystals of molecules or on bands as narrow as its electrons' and holes', whose masses depend strongly on the functional, and whose real carriers often hop as small polarons."}}, "run_times": {"this_property": ["r²SCAN+rVV10 single point with band energies, 4 runs (74 atoms, 18 k-points): from 14 s (bands at 46 k-points) to 98 s (bands at 320 k-points) on 16 vCPUs, summing to 3.6 min.", "BoltzTraP2, band interpolation and Boltzmann transport (74 atoms, 6 bands, 301 irreducible k-points): 3 s on 4 vCPUs (AMD EPYC).", "Together these used 57 vCPU-minutes."]}}